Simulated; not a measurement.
{"formula": "SbF3", "space_group": "Ama2", "property": "relaxed structure and ground state", "method": {"name": "vdW-DF-cx", "program": "VASP 6.6.1", "in_general": "The crystal is relaxed with density functional theory in VASP, a plane-wave PAW code, using vdW-DF-cx, a nonlocal van der Waals functional, with spin. DFT starts from a learned potential's guess (PET-MAD or PET-OMat) where that lies near the starting structure, and from the starting structure too where the guess goes far. A few collinear magnetic orders are tried wherever a moment survives, and the relaxation keeps the starting symmetry unless such an order lowers it. All this is at 0 K, for perfectly ordered crystals, without zero-point energy, spin–orbit coupling or a Hubbard U. VASP gives the energies, forces and stresses, and our own optimiser moves the atoms and the cell, with the stress corrected for the finite cutoff."}, "structure": {"cell": {"a": 7.139, "b": 7.45, "c": 4.943}, "sites": [["Sb", "4b", 0.25, 0.2127, 0], ["F", "4b", 0.25, 0.46, 0.1515], ["F", "8c", 0.0656, 0.3028, 0.7289]], "relaxed_in": "vdW-DF-cx", "starting_structure": "a measured one from the Crystallography Open Database", "before_relaxation": {"space_group": "Ama2", "cell": {"a": 7.26, "b": 7.46, "c": 4.95}, "sites": [["Sb", "4b", 0.25, 0.2138, 0], ["F", "4b", 0.25, 0.4474, 0.153], ["F", "8c", 0.0685, 0.294, 0.7398]]}}, "values": {"volume_Å3_per_atom": 16.43, "density_g_per_cm3": 4.52, "formation_energy_eV_per_atom": -2.339, "band_gap_eV": 4.58, "least_direct_gap_eV": 4.85, "magnetic_order": "none"}, "measured": ["Measured at an unlisted temperature: a = 7.260 Å, b = 7.460 Å and c = 4.950 Å (Journal of the Chemical Society A: Inorganic, Physical, Theoretical, page 2751, 1970; COD 1527327). The relaxed volume is 1.9% smaller. In the measured cell, the relaxed fractional coordinates put every atom within 0.10 Å of its measured place. One Sb atom's 3 nearest F in the measured crystal lie at a mean of 1.92 Å, and in the relaxed one the same atoms lie at a mean of 1.99 Å. Either the calculation or the measurement may be at fault, since published coordinates are often much less sure than the cell."], "notes_on_the_results": {"notes": ["Relaxed SbF₃: space group Ama2, 8 atoms in the primitive cell, 16.43 Å³ per atom, 4.52 g/cm³", "Neighbours: Sb has 6 F (3 at 1.99, 2 at 2.52 and 1 at 2.55 Å) [SbF₃ trigonal pyramid]. F1 has 2 Sb at 1.99 and 2.55 Å (160° apart). F2 has 2 Sb at 1.99 and 2.52 Å (151° apart).", "The strongest bonds, judged by their lengths, form separate SbF₃ groups, and the shortest contact between those is Sb–F at 2.52 Å.", "Formation energy: −2.339 eV per atom, from rhombohedral Sb (space group R-3m) and F₂ molecules.", "Magnetism: no moments survive from a start with parallel spins.", "Band gap (vdW-DF-cx): 4.58 eV, indirect, from the zone-boundary point k = (0, 1, 0) to Γ. The least direct gap is 4.85 eV, at a point near k = (0.19, 0.82, 0). Here k is in the reciprocal axes of the conventional cell."]}, "run_times": {"this_calculation": ["VASP, vdW-DF-cx single point (8 atoms, 48 k-points, spin-polarised, light settings): 33 s on 16 vCPUs (AMD EPYC).", "The learned potential PET-OMat, finite-difference Hessian to precondition DFT's relaxation, 2 runs (8 atoms): 10 to 11 s each on 4 vCPUs (AMD EPYC).", "VASP, vdW-DF-cx relaxation, 2 runs (8 atoms): 1.7 min (144 k-points, 3 steps) and 2.0 min (48 k-points, 5 steps) on 16 vCPUs (Intel Xeon).", "VASP, vdW-DF-cx single point with band energies (8 atoms, 96 k-points, bands at 96 k-points): 91 s on 16 vCPUs (AMD EPYC).", "Together these used 94 vCPU-minutes."]}}